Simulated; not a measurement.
{"subject": "A step of wet etching: the Si–N bond of Si(NHSiH₃)(OH)₂–NHSiH₃, attacked in water by HF₂⁻ with NH₄⁺, with 3 further water molecules", "context": "The cluster is a free molecule that stands for one site of silicon nitride, with no lattice to hold it. The etchant is met in buffered HF. Clusters and etchants are crossed systematically, so this needn't be a workable etch, and one step's rate isn't a film's etch rate.", "cluster_smiles": "O[Si:1](O)(N[SiH3])[NH:2][SiH3]", "etchant_smiles": "[F-:3].F.[NH4+]", "numbered_atoms": "1 is the centre, 2 leaves it, and 3 or an atom like it attacks. Protons on N, O, S and halogens are free to move, so the names are of the starting forms.", "total_charge": 0, "method": {"search": "A learned potential (OrbMol-v2), with a correction for the solvent that we fitted to DFT, searched at random for the complexes, intermediates and saddles, with protons passing directly or by way of the other molecules. It kept only paths on which the named etchant breaks the named bond, though a water may bind the centre too, and which leave the cluster's other bonds whole. So an attack by another of the molecules, on another bond or on a capping group may be faster. Most of that search ran on a quicker network that we taught to copy the potential, which then refined the lowest. All structures are closed shells, so no path by way of radicals, or of the solid's own electrons and holes, was searched.", "structures_and_vibrations": "B3LYP-D4 in PySCF, in a C-PCM continuum of water with SMD's radii (but at least 2 Å for metals), then converged the lowest candidates, followed each saddle downhill to both its ends by relaxations in short steps, and gave the vibrations, by differences of its forces. Its basis is def2-SVP on H to F, and def2-TZVP on heavier atoms without the main groups' f functions, with diffuse functions on N, chalcogens and halogens. Every structure, vibration and energy here is from DFT or beyond. ", "energies": "Final energies are single points by PySCF, in the def2-TZVPD basis with density fitting, in SMD's continuum of water at 25 °C, with SMD18's radii for Br and I and at least 2 Å for each metal. Elements past Kr have def2's scalar-relativistic core potentials, and there is no other relativity, no spin–orbit coupling and no counterpoise correction. The second continuum is C-PCM, with 1.2 times the van der Waals radii (1.32 Å for H, and at least 2.4 Å for metals) and no surface tensions. The values in a vacuum are on the same structures. There most ions with two or more negative charges don't bind their last electrons, which only the basis holds in. CCSD(T) is a composite estimate of its basis limit in a vacuum, with ωB97M-V's solvation energy added: Hartree–Fock in quadruple zeta, MP2's correlation extrapolated from triple and quadruple zeta (both by PySCF), and Psi4's DLPNO-CCSD(T) less its local MP2 in triple zeta, with its normal cut-offs, but for a tight one on pairs and looser ones on triples. The bases are jun-cc-pV(n+d)Z for H, B to F and Al to Cl, cc-pwCVnZ for the d block, and aug-cc-pwCVnZ less its highest diffuse shell for the heavier p block, with core potentials from Cu on. The d block's outer cores and the heavier p block's d shells are correlated, and other cores are frozen. On 14 small reactions of ours, the local approximation was 0.014 eV (0.6% of their mean size) from canonical CCSD(T) on average, and at most 0.04 eV (3%), and bound every complex a little too weakly.", "charges_and_bond_orders": "Charges, Wiberg's bond orders (both in intrinsic atomic orbitals) and frontier levels are ωB97M-V's in SMD. Atoms are numbered by their lines in that point's own structure, and angles are in degrees.", "free_energies": "A free energy adds to each method's energy the zero-point and thermal terms of a rigid rotor and harmonic oscillator, with Grimme's free-rotor entropy for soft modes, at 1 mol/L. Each state is the lowest arrangement that was found for it, with no symmetry number or entropy of conformers, so values are for one bond. Changes of conformer and of hydrogen bonds, the moves of protons away from an intermediate's centre or within the reactants' and products' complexes, and a metal's uptake of water are all taken to be fast.", "barriers_and_rates": "The barrier is the largest rise in free energy along the path, from the separate reactants, their complex, or any intermediate that is reached before that rise's top. B3LYP-D4, with estimated thermal terms, judges which minima off the path are so reached. But where such a minimum seemed deep enough to raise the barrier, and its way in lay within about 30 kJ/mol of that top, ωB97M-V at 25 °C settles it for all methods. Every method's barrier is along the path that is lowest by ωB97M-V, which needn't be its own lowest. Rates are Eyring's, with no tunnelling or recrossing. The continuum is that of pure water at 25 °C at every temperature, which is a rough stand-in for a hot or concentrated bath, and its own entropy is counted in the energy. Bringing molecules together costs a gas's entropy here, so a barrier from the separate reactants probably grows too fast with temperature, by roughly 15 kJ/mol in 100 K, and these rates give no reliable activation energy."}, "known_errors": "These calculations missed their check against measurements, in every method. On 31 measured rates of molecules in water, ωB97M-V's barriers are 13 kJ/mol (17%) off on average, which is over a hundredfold in rate. It orders 49 of 53 clearly different pairs of molecules' rates rightly, but its differences are about as far off as the measured ones are large. Against 19 etch rates of Si, Ge and their compounds, each taken as one site's barrier, it's 27 kJ/mol (30%) off, and orders only 16 of 21 clear pairs rightly, so it doesn't predict selectivities. Its 22 activation energies are 30 kJ/mol (51%) too low on average. No molecule tested an oxidation, fluoride's attack on Si, or any bond of Si or Ge but Si–O, and nothing tested HfO₂, ZrO₂, a low-k film or any III–V compound but AlN. For Si–N bonds, ωB97M-V's barriers are 38 kJ/mol (40%) too low on average against six etch rates of silicon nitride, and they wrongly make it faster than silica in dilute HF. In our own tests, three new searches in place of the one, with an earlier and less thorough way of following them up, moved 102 barriers by 4 kJ/mol (6%) on average, 13 of them by over 10, and by at most 26. Converging and vibrating the structures again in a triple-zeta basis on every atom moved 21 smaller cases' barriers by 1.2 kJ/mol (1.4%) on average, and by at most 4. The forces leave out the grid's response. Adding it, on a finer grid, moved 34 structures' free energies by 0.3 kJ/mol on average (0.4% of a typical barrier), and by at most 3.", "separate_reactants": {"about": "The zero of every level is the cluster alone at 1 mol/L, and the etchant together with its waters at 1 mol/L, each in the continuum. That leaves out the coming together of HF₂⁻ and NH₄⁺ from a dilute bath, whose free energy is +11 kJ/mol by ωB97M-V at 1 mol/L, from three waters round each.", "cluster": {"centre": "Si2", "centre's_charge": 1.86, "centre's_neighbours": [{"atoms": "Si2–N6", "group": "NH(Si), which leaves", "length_ang": 1.708, "bond_order": 0.78, "charge": -1.21, "hydrogen_bonds_accepted": 0}, {"atoms": "Si2–O1", "group": "OH", "length_ang": 1.65, "bond_order": 0.75, "charge": -0.91, "hydrogen_bonds_accepted": 0, "angle_from_the_leaving_atom": 104}, {"atoms": "Si2–O3", "group": "OH", "length_ang": 1.652, "bond_order": 0.73, "charge": -0.91, "hydrogen_bonds_accepted": 0, "angle_from_the_leaving_atom": 115}, {"atoms": "Si2–N4", "group": "NH(Si)", "length_ang": 1.708, "bond_order": 0.77, "charge": -1.21, "hydrogen_bonds_accepted": 0, "angle_from_the_leaving_atom": 110}], "highest_filled_eV": -9.76, "lowest_empty_eV": 0.717}, "etchant_with_its_waters": {"molecules": "HF₂⁻ + NH₄⁺ + 3 H₂O", "highest_filled_eV": -11.541}}, "mechanism": "associative: the centre takes a new group, and the bond breaks afterwards", "lowest_path_found": [{"point": "the reactants' complex", "molecules": "Si₃H₁₀N₂O₂ + HF₂⁻ + NH₄⁺ + 3 H₂O", "free_energy_at_25_C_kJ_per_mol": {"ωB97M-V": 17.1, "PBE0-D3(BJ)": 12.1, "r²SCAN-D4": 9.4, "LC-ωPBE-D3(BJ)": 20.4, "ωB97M-V in C-PCM": 18.0}, "energy_without_thermal_terms_by_ωB97M-V_kJ_per_mol": -52.4, "centre": "Si2", "centre's_charge": 1.84, "centre's_neighbours": [{"atoms": "Si2–N6", "group": "NH(Si), which leaves", "length_ang": 1.706, "bond_order": 0.79, "charge": -1.2, "hydrogen_bonds_accepted": 0}, {"atoms": "Si2–O1", "group": "OH", "length_ang": 1.647, "bond_order": 0.75, "charge": -0.9, "hydrogen_bonds_accepted": 1, "angle_from_the_leaving_atom": 107}, {"atoms": "Si2–O3", "group": "OH", "length_ang": 1.652, "bond_order": 0.72, "charge": -0.91, "hydrogen_bonds_accepted": 1, "angle_from_the_leaving_atom": 110}, {"atoms": "Si2–N4", "group": "NH(Si)", "length_ang": 1.713, "bond_order": 0.77, "charge": -1.2, "hydrogen_bonds_accepted": 0, "angle_from_the_leaving_atom": 110}]}, {"point": "saddle 1", "what": "Between the two ends of its descents, Si2–F8 forms.", "unstable_mode_per_cm": "98i", "that_mode_mostly_changes": ["Si2–F8"], "free_energy_at_25_C_kJ_per_mol": {"ωB97M-V": 48.8, "PBE0-D3(BJ)": 50.9, "r²SCAN-D4": 41.0, "LC-ωPBE-D3(BJ)": 52.3, "ωB97M-V in C-PCM": 56.2}, "energy_without_thermal_terms_by_ωB97M-V_kJ_per_mol": -21.2, "centre": "Si2", "centre's_charge": 1.82, "centre's_neighbours": [{"atoms": "Si2–N6", "group": "NH(Si), which leaves", "length_ang": 1.722, "bond_order": 0.75, "charge": -1.19, "hydrogen_bonds_accepted": 0}, {"atoms": "Si2–O1", "group": "OH", "length_ang": 1.677, "bond_order": 0.68, "charge": -0.88, "hydrogen_bonds_accepted": 1, "angle_from_the_leaving_atom": 115}, {"atoms": "Si2–O3", "group": "OH", "length_ang": 1.685, "bond_order": 0.66, "charge": -0.93, "hydrogen_bonds_accepted": 0, "angle_from_the_leaving_atom": 101}, {"atoms": "Si2–N4", "group": "NH(Si)", "length_ang": 1.716, "bond_order": 0.77, "charge": -1.19, "hydrogen_bonds_accepted": 0, "angle_from_the_leaving_atom": 119}, {"atoms": "Si2–F8", "group": "F", "length_ang": 2.293, "bond_order": 0.17, "charge": -0.65, "hydrogen_bonds_accepted": 2, "angle_from_the_leaving_atom": 82}]}, {"point": "intermediate 1", "what": "an adduct", "molecules": "Si₃H₁₀N₂O₂F⁻ + HF + NH₄⁺ + 3 H₂O", "free_energy_at_25_C_kJ_per_mol": {"ωB97M-V": 34.1, "PBE0-D3(BJ)": 34.2, "r²SCAN-D4": 26.9, "LC-ωPBE-D3(BJ)": 37.4, "ωB97M-V in C-PCM": 36.9}, "energy_without_thermal_terms_by_ωB97M-V_kJ_per_mol": -43.4, "centre": "Si2", "centre's_charge": 1.81, "centre's_neighbours": [{"atoms": "Si2–N6", "group": "NH(Si), which leaves", "length_ang": 1.762, "bond_order": 0.69, "charge": -1.16, "hydrogen_bonds_accepted": 1}, {"atoms": "Si2–O1", "group": "OH", "length_ang": 1.767, "bond_order": 0.57, "charge": -0.9, "hydrogen_bonds_accepted": 1, "angle_from_the_leaving_atom": 91}, {"atoms": "Si2–O3", "group": "OH", "length_ang": 1.703, "bond_order": 0.65, "charge": -0.88, "hydrogen_bonds_accepted": 1, "angle_from_the_leaving_atom": 117}, {"atoms": "Si2–N4", "group": "NH(Si)", "length_ang": 1.738, "bond_order": 0.75, "charge": -1.18, "hydrogen_bonds_accepted": 0, "angle_from_the_leaving_atom": 123}, {"atoms": "Si2–F8", "group": "F", "length_ang": 1.798, "bond_order": 0.39, "charge": -0.61, "hydrogen_bonds_accepted": 1, "angle_from_the_leaving_atom": 87}]}, {"point": "saddle 2", "what": "Between the two ends of its descents, H31 moves from O12 to N6.", "unstable_mode_per_cm": "895i", "that_mode_mostly_changes": ["N6–H31", "O12–H31"], "free_energy_at_25_C_kJ_per_mol": {"ωB97M-V": 45.0, "PBE0-D3(BJ)": 43.0, "r²SCAN-D4": 29.3, "LC-ωPBE-D3(BJ)": 45.4, "ωB97M-V in C-PCM": 56.3}, "energy_without_thermal_terms_by_ωB97M-V_kJ_per_mol": -33.2, "centre": "Si2", "centre's_charge": 1.82, "centre's_neighbours": [{"atoms": "Si2–N6", "group": "NH(Si), which leaves", "length_ang": 1.812, "bond_order": 0.6, "charge": -1.08, "hydrogen_bonds_accepted": 1}, {"atoms": "Si2–O1", "group": "OH", "length_ang": 1.762, "bond_order": 0.58, "charge": -0.9, "hydrogen_bonds_accepted": 1, "angle_from_the_leaving_atom": 89}, {"atoms": "Si2–O3", "group": "OH", "length_ang": 1.681, "bond_order": 0.71, "charge": -0.91, "hydrogen_bonds_accepted": 0, "angle_from_the_leaving_atom": 116}, {"atoms": "Si2–N4", "group": "NH(Si)", "length_ang": 1.73, "bond_order": 0.77, "charge": -1.18, "hydrogen_bonds_accepted": 0, "angle_from_the_leaving_atom": 121}, {"atoms": "Si2–F8", "group": "F", "length_ang": 1.794, "bond_order": 0.39, "charge": -0.61, "hydrogen_bonds_accepted": 1, "angle_from_the_leaving_atom": 86}], "other_changing_bonds": [{"atoms": "N6–H31", "length_ang": 1.345, "bond_order": 0.38}, {"atoms": "O12–H31", "length_ang": 1.182, "bond_order": 0.46}]}, {"point": "intermediate 2", "what": "an adduct", "molecules": "Si₃H₁₁N₂O₂F + F⁻ + NH₄⁺ + 3 H₂O", "free_energy_at_25_C_kJ_per_mol": {"ωB97M-V": -1.4, "PBE0-D3(BJ)": 2.7, "r²SCAN-D4": -5.6, "LC-ωPBE-D3(BJ)": 0.6, "ωB97M-V in C-PCM": 6.0}, "energy_without_thermal_terms_by_ωB97M-V_kJ_per_mol": -82.2, "note": "It's the same molecule as intermediate 3, but for its conformer and any protons away from the centre, with a like group named as the one that leaves. So no saddle need be crossed between them.", "centre": "Si2", "centre's_charge": 1.84, "centre's_neighbours": [{"atoms": "Si2–N6", "group": "NH₂(Si), which leaves", "length_ang": 2.015, "bond_order": 0.41, "charge": -0.95, "hydrogen_bonds_accepted": 0}, {"atoms": "Si2–O1", "group": "OH", "length_ang": 1.688, "bond_order": 0.67, "charge": -0.89, "hydrogen_bonds_accepted": 1, "angle_from_the_leaving_atom": 84}, {"atoms": "Si2–O3", "group": "OH", "length_ang": 1.665, "bond_order": 0.71, "charge": -0.9, "hydrogen_bonds_accepted": 1, "angle_from_the_leaving_atom": 92}, {"atoms": "Si2–N4", "group": "NH(Si)", "length_ang": 1.727, "bond_order": 0.77, "charge": -1.18, "hydrogen_bonds_accepted": 0, "angle_from_the_leaving_atom": 90}, {"atoms": "Si2–F8", "group": "F", "length_ang": 1.713, "bond_order": 0.49, "charge": -0.63, "hydrogen_bonds_accepted": 0, "angle_from_the_leaving_atom": 176}]}, {"point": "saddle 3", "what": "Between the two ends of its descents, Si2–N6 breaks.", "unstable_mode_per_cm": "105i", "that_mode_mostly_changes": ["Si2–N6"], "free_energy_at_25_C_kJ_per_mol": {"ωB97M-V": 7.1, "PBE0-D3(BJ)": 12.2, "r²SCAN-D4": 1.8, "LC-ωPBE-D3(BJ)": 14.0, "ωB97M-V in C-PCM": 10.0}, "energy_without_thermal_terms_by_ωB97M-V_kJ_per_mol": -72.5, "centre": "Si2", "centre's_charge": 1.87, "centre's_neighbours": [{"atoms": "Si2–N6", "group": "NH₂(Si), which leaves", "length_ang": 2.325, "bond_order": 0.25, "charge": -0.97, "hydrogen_bonds_accepted": 0}, {"atoms": "Si2–O1", "group": "OH", "length_ang": 1.647, "bond_order": 0.75, "charge": -0.93, "hydrogen_bonds_accepted": 0, "angle_from_the_leaving_atom": 86}, {"atoms": "Si2–O3", "group": "OH", "length_ang": 1.656, "bond_order": 0.72, "charge": -0.91, "hydrogen_bonds_accepted": 1, "angle_from_the_leaving_atom": 85}, {"atoms": "Si2–N4", "group": "NH(Si)", "length_ang": 1.717, "bond_order": 0.79, "charge": -1.18, "hydrogen_bonds_accepted": 0, "angle_from_the_leaving_atom": 84}, {"atoms": "Si2–F8", "group": "F", "length_ang": 1.681, "bond_order": 0.52, "charge": -0.62, "hydrogen_bonds_accepted": 0, "angle_from_the_leaving_atom": 177}]}, {"point": "the products' complex", "molecules": "Si₂H₆NO₂F + SiH₅N + F⁻ + NH₄⁺ + 3 H₂O", "free_energy_at_25_C_kJ_per_mol": {"ωB97M-V": -18.8, "PBE0-D3(BJ)": -22.6, "r²SCAN-D4": -29.4, "LC-ωPBE-D3(BJ)": -14.5, "ωB97M-V in C-PCM": -20.1}, "energy_without_thermal_terms_by_ωB97M-V_kJ_per_mol": -92.2, "centre": "Si2", "centre's_charge": 1.94, "centre's_neighbours": [{"atoms": "Si2–N6", "group": "NH₂(Si), which leaves", "length_ang": 4.283, "bond_order": 0, "charge": -1.0, "hydrogen_bonds_accepted": 1}, {"atoms": "Si2–O1", "group": "OH", "length_ang": 1.623, "bond_order": 0.78, "charge": -0.93, "hydrogen_bonds_accepted": 1}, {"atoms": "Si2–O3", "group": "OH", "length_ang": 1.62, "bond_order": 0.8, "charge": -0.94, "hydrogen_bonds_accepted": 0}, {"atoms": "Si2–N4", "group": "NH(Si)", "length_ang": 1.703, "bond_order": 0.78, "charge": -1.2, "hydrogen_bonds_accepted": 0}, {"atoms": "Si2–F8", "group": "F", "length_ang": 1.628, "bond_order": 0.6, "charge": -0.6, "hydrogen_bonds_accepted": 0}]}], "barrier": {"at_25_C_kJ_per_mol": {"ωB97M-V": 48.8, "PBE0-D3(BJ)": 50.9, "r²SCAN-D4": 41.0, "LC-ωPBE-D3(BJ)": 52.3, "ωB97M-V in C-PCM": 56.3}, "range_over_the_methods_kJ_per_mol": 15.3, "that_range_as_percent_of_ωB97M-V's_barrier": 31, "by_ωB97M-V_it_runs": "from the separate reactants to saddle 1", "its_parts_by_ωB97M-V_kJ_per_mol": {"energy_in_a_vacuum": -24.8, "the_continuum": 3.6, "zero_point_energy": 11.5, "thermal_enthalpy": -3.6, "minus_T_times_entropy": 62.2}, "the_same_rise_by_the_structures'_B3LYP-D4_kJ_per_mol": 59.1}, "rates": [{"celsius": 25, "barrier_by_ωB97M-V_kJ_per_mol": 48.8, "log10_of_the_rate_per_second_with_1_mol_per_L_of_etchant_with_its_parts_together": {"ωB97M-V": 4.2, "PBE0-D3(BJ)": 3.9, "r²SCAN-D4": 5.6, "LC-ωPBE-D3(BJ)": 3.6, "ωB97M-V in C-PCM": 2.9}}, {"celsius": 80, "barrier_by_ωB97M-V_kJ_per_mol": 60.5, "log10_of_the_rate_per_second_with_1_mol_per_L_of_etchant_with_its_parts_together": {"ωB97M-V": 3.9, "PBE0-D3(BJ)": 3.6, "r²SCAN-D4": 5.1, "LC-ωPBE-D3(BJ)": 3.4, "ωB97M-V in C-PCM": 2.6}}], "another_path": {"mechanism": "associative: the centre takes a new group, and the bond breaks afterwards", "points": ["the reactants' complex", {"point": "saddle 4", "what": "Between the two ends of its descents, Si2–F8 forms.", "unstable_mode_per_cm": "111i", "that_mode_mostly_changes": ["Si2–F8"], "free_energy_at_25_C_kJ_per_mol": {"ωB97M-V": 49.0, "PBE0-D3(BJ)": 52.6, "r²SCAN-D4": 42.5, "LC-ωPBE-D3(BJ)": 50.6, "ωB97M-V in C-PCM": 58.0}, "energy_without_thermal_terms_by_ωB97M-V_kJ_per_mol": -29.1, "centre": "Si2", "centre's_charge": 1.84, "centre's_neighbours": [{"atoms": "Si2–N6", "group": "NH(Si), which leaves", "length_ang": 1.695, "bond_order": 0.82, "charge": -1.18, "hydrogen_bonds_accepted": 0}, {"atoms": "Si2–O1", "group": "OH", "length_ang": 1.649, "bond_order": 0.73, "charge": -0.94, "hydrogen_bonds_accepted": 0, "angle_from_the_leaving_atom": 103}, {"atoms": "Si2–O3", "group": "OH", "length_ang": 1.641, "bond_order": 0.77, "charge": -0.89, "hydrogen_bonds_accepted": 0, "angle_from_the_leaving_atom": 123}, {"atoms": "Si2–N4", "group": "NH₂(Si)", "length_ang": 1.834, "bond_order": 0.55, "charge": -0.98, "hydrogen_bonds_accepted": 0, "angle_from_the_leaving_atom": 114}, {"atoms": "Si2–F8", "group": "F", "length_ang": 2.383, "bond_order": 0.14, "charge": -0.66, "hydrogen_bonds_accepted": 2, "angle_from_the_leaving_atom": 77}]}, {"point": "intermediate 3", "what": "an adduct", "molecules": "Si₃H₁₁N₂O₂F + F⁻ + NH₄⁺ + 3 H₂O", "free_energy_at_25_C_kJ_per_mol": {"PBE0-D3(BJ)": 8.6, "r²SCAN-D4": -0.9, "LC-ωPBE-D3(BJ)": 7.6, "ωB97M-V in C-PCM": 10.4}, "energy_without_thermal_terms_by_ωB97M-V_kJ_per_mol": -78.3, "note": "It's the same molecule as intermediate 2, but for its conformer and any protons away from the centre, with a like group named as the one that leaves. So no saddle need be crossed between them.", "centre": "Si2", "centre's_charge": 1.84, "centre's_neighbours": [{"atoms": "Si2–N6", "group": "NH(Si), which leaves", "length_ang": 1.726, "bond_order": 0.77, "charge": -1.18, "hydrogen_bonds_accepted": 0}, {"atoms": "Si2–O1", "group": "OH", "length_ang": 1.665, "bond_order": 0.69, "charge": -0.91, "hydrogen_bonds_accepted": 1, "angle_from_the_leaving_atom": 121}, {"atoms": "Si2–O3", "group": "OH", "length_ang": 1.671, "bond_order": 0.72, "charge": -0.91, "hydrogen_bonds_accepted": 0, "angle_from_the_leaving_atom": 124}, {"atoms": "Si2–N4", "group": "NH₂(Si)", "length_ang": 2.015, "bond_order": 0.4, "charge": -0.95, "hydrogen_bonds_accepted": 0, "angle_from_the_leaving_atom": 90}, {"atoms": "Si2–F8", "group": "F", "length_ang": 1.745, "bond_order": 0.46, "charge": -0.61, "hydrogen_bonds_accepted": 1, "angle_from_the_leaving_atom": 90}]}, "intermediate 2", "saddle 3", "the products' complex"], "barrier_at_25_C_kJ_per_mol": {"ωB97M-V": 49.0, "PBE0-D3(BJ)": 52.6, "r²SCAN-D4": 42.5, "LC-ωPBE-D3(BJ)": 50.6, "ωB97M-V in C-PCM": 58.0}}, "a_third_path": {"mechanism": "associative: the centre takes a new group, and the bond breaks afterwards", "points": ["the reactants' complex", {"point": "saddle 5", "what": "Between the two ends of its descents, Si2–F8 forms.", "unstable_mode_per_cm": "107i", "that_mode_mostly_changes": ["Si2–F8"], "free_energy_at_25_C_kJ_per_mol": {"ωB97M-V": 56.4, "PBE0-D3(BJ)": 57.2, "r²SCAN-D4": 50.4, "LC-ωPBE-D3(BJ)": 58.6, "ωB97M-V in C-PCM": 60.6}, "energy_without_thermal_terms_by_ωB97M-V_kJ_per_mol": -28.2, "centre": "Si2", "centre's_charge": 1.85, "centre's_neighbours": [{"atoms": "Si2–N6", "group": "NH₂(Si), which leaves", "length_ang": 1.831, "bond_order": 0.55, "charge": -0.98, "hydrogen_bonds_accepted": 0}, {"atoms": "Si2–O1", "group": "OH", "length_ang": 1.637, "bond_order": 0.77, "charge": -0.94, "hydrogen_bonds_accepted": 0, "angle_from_the_leaving_atom": 103}, {"atoms": "Si2–O3", "group": "OH", "length_ang": 1.648, "bond_order": 0.74, "charge": -0.87, "hydrogen_bonds_accepted": 1, "angle_from_the_leaving_atom": 110}, {"atoms": "Si2–N4", "group": "NH(Si)", "length_ang": 1.693, "bond_order": 0.82, "charge": -1.18, "hydrogen_bonds_accepted": 0, "angle_from_the_leaving_atom": 111}, {"atoms": "Si2–F8", "group": "F", "length_ang": 2.433, "bond_order": 0.12, "charge": -0.71, "hydrogen_bonds_accepted": 1, "angle_from_the_leaving_atom": 75}]}, "intermediate 2", "saddle 3", "the products' complex"], "barrier_at_25_C_kJ_per_mol": {"ωB97M-V": 56.4, "PBE0-D3(BJ)": 57.2, "r²SCAN-D4": 50.4, "LC-ωPBE-D3(BJ)": 58.6, "ωB97M-V in C-PCM": 60.6}}, "net_reaction": {"about": "That bond's reaction with the neutral reagent, between separate molecules in the continuum with no explicit water, each at 1 mol/L but for water, which is pure. Against eight measured equilibria, ωB97M-V's net reactions are 28 kJ/mol (109%) too favourable for the four in which HF replaces a borate's OH, and 6 (47%) off on average for the rest. Against the NBS tables (Wagman et al., J. Phys. Chem. Ref. Data 11, Suppl. 2, 1982), ωB97M-V in SMD hydrates a lone HF 14 kJ/mol (43%) too weakly, and a water 4 kJ/mol (16%) too strongly, which by itself makes the side with HF too high.", "smiles": "F + O[Si](O)(N[SiH3])N[SiH3] >> N[SiH3] + O[Si](O)(F)N[SiH3]", "free_energy_at_25_C_kJ_per_mol": {"ωB97M-V": -71.8, "PBE0-D3(BJ)": -67.1, "r²SCAN-D4": -76.9, "LC-ωPBE-D3(BJ)": -65.3, "CCSD(T)": -71.8, "ωB97M-V in C-PCM": -73.4}, "energy_without_thermal_terms_by_ωB97M-V_kJ_per_mol": -66.3}, "starts_in_the_search": 10134, "series": ["Si(OH)–NHSiH₃, with OH or NHSiH₃ on the centre, in which what changes is the number of NHSiH₃ groups on the centre", "Si(NHSiH₃)(OH)₂–NHSiH₃ with each etchant"], "structures_ang": {"the separate cluster": ["O 1.106 1.674 -1.715", "Si 0.167 0.816 -0.665", "O -0.962 1.800 0.033", "N 0.983 0.200 0.704", "Si 0.586 0.372 2.384", "N -0.464 -0.460 -1.607", "Si -0.858 -2.058 -1.063", "H 1.444 2.533 -1.421", "H -1.684 2.144 -0.513", "H 1.817 -0.357 0.514", "H -0.804 -0.066 2.664", "H 0.715 1.774 2.861", "H 1.528 -0.479 3.150", "H -0.614 -0.278 -2.601", "H -1.700 -2.701 -2.101", "H 0.344 -2.906 -0.843", "H -1.604 -2.008 0.219"], "the reactants' complex": ["O -0.744 0.208 -1.516", "Si -1.176 0.531 0.041", "O -0.008 -0.014 1.075", "N -2.641 -0.218 0.518", "Si -2.960 -1.135 1.954", "N -1.329 2.226 0.165", "Si -2.560 3.106 1.009", "F 0.363 -2.133 -2.077", "F 2.449 -1.447 -2.765", "N 2.607 0.960 0.333", "O 3.521 -1.688 -0.168", "O 0.894 -2.497 0.507", "O 1.757 1.265 -2.380", "H -0.409 -0.698 -1.735", "H 0.297 -0.952 0.960", "H -3.431 -0.124 -0.122", "H -4.418 -1.399 2.006", "H -2.552 -0.390 3.172", "H -2.241 -2.436 1.973", "H -0.624 2.795 -0.306", "H -3.895 2.984 0.365", "H -2.167 4.536 1.012", "H -2.704 2.636 2.410", "H 1.469 -1.784 -2.464", "H 3.170 1.658 0.829", "H 3.111 0.047 0.263", "H 2.389 1.272 -0.639", "H 1.709 0.789 0.822", "H 2.713 -2.098 0.206", "H 3.320 -1.636 -1.125", "H 0.635 -2.529 -0.446", "H 0.504 -3.281 0.923", "H 2.124 0.397 -2.641", "H 0.825 1.051 -2.159"], "saddle 1": ["O -1.458 -0.388 -0.590", "Si -1.313 0.146 0.994", "O -2.747 -0.487 1.612", "N -1.584 1.813 1.298", "Si -0.521 3.168 1.214", "N -0.148 -0.702 1.937", "Si -0.475 -1.825 3.202", "F 0.579 1.061 0.077", "F 0.837 -0.355 -3.795", "N 1.060 2.015 -2.370", "O 1.489 -2.002 -2.233", "O 2.625 -0.515 -0.335", "O -0.723 -2.998 -1.053", "H -0.742 -0.063 -1.156", "H -3.043 -1.333 1.247", "H -2.505 2.013 1.688", "H -1.268 4.285 1.865", "H 0.746 3.011 1.972", "H -0.200 3.645 -0.156", "H 0.831 -0.471 1.786", "H 0.833 -2.325 3.701", "H -1.275 -2.990 2.743", "H -1.206 -1.228 4.353", "H 1.124 -1.126 -3.080", "H 0.383 2.725 -2.667", "H 2.003 2.413 -2.422", "H 0.853 1.712 -1.380", "H 0.995 1.183 -2.994", "H 1.941 -1.506 -1.488", "H 0.682 -2.425 -1.828", "H 2.820 -0.994 0.485", "H 1.873 0.095 -0.111", "H -1.127 -2.119 -0.855", "H -1.339 -3.432 -1.662"], "intermediate 1": ["O 1.194 0.244 2.308", "Si 0.340 0.785 0.859", "O -1.036 -0.166 1.181", "N 0.306 2.464 1.304", "Si -0.443 3.761 0.453", "N 1.588 0.085 -0.170", "Si 1.819 0.474 -1.847", "F -0.513 1.257 -0.652", "F -0.696 -3.621 -1.089", "N -2.465 -1.467 -0.793", "O 1.176 -2.439 2.670", "O 1.207 -2.706 -0.005", "O -2.200 0.693 -2.680", "H 0.863 0.628 3.132", "H -0.952 -0.700 1.983", "H 0.783 2.720 2.166", "H -0.252 4.987 1.277", "H 0.146 4.038 -0.884", "H -1.907 3.585 0.260", "H 2.462 -0.086 0.330", "H 0.802 -0.175 -2.710", "H 1.832 1.927 -2.152", "H 3.149 -0.073 -2.231", "H 0.147 -3.213 -0.589", "H -1.921 -2.321 -1.017", "H -3.420 -1.722 -0.523", "H -1.982 -0.968 -0.003", "H -2.488 -0.826 -1.612", "H 1.238 -1.446 2.602", "H 1.995 -2.720 3.106", "H 1.277 -1.724 -0.165", "H 1.176 -2.769 0.990", "H -1.539 0.999 -2.022", "H -1.682 0.493 -3.475"], "saddle 2": ["O 0.897 0.362 2.126", "Si 0.123 0.951 0.657", "O -1.247 -0.010 0.815", "N 0.128 2.619 1.113", "Si -0.536 3.962 0.253", "N 1.482 0.243 -0.310", "Si 1.849 0.836 -1.939", "F -0.583 1.455 -0.914", "F -1.106 -2.817 -1.171", "N -2.091 -0.570 -2.114", "O 0.957 -2.333 2.274", "O 1.173 -2.261 -0.400", "O -1.636 -3.252 1.447", "H 0.498 0.691 2.944", "H -1.215 -0.624 1.562", "H 0.555 2.842 2.010", "H -0.365 5.156 1.125", "H 0.144 4.252 -1.036", "H -1.988 3.821 -0.032", "H 2.331 0.230 0.265", "H 0.897 0.259 -2.910", "H 1.864 2.312 -2.025", "H 3.211 0.333 -2.255", "H 0.232 -2.504 -0.751", "H -2.002 -0.539 -3.135", "H -3.082 -0.481 -1.867", "H -1.710 -1.491 -1.741", "H -1.565 0.218 -1.692", "H 0.992 -1.338 2.324", "H 1.629 -2.667 2.886", "H 1.283 -1.084 -0.398", "H 1.170 -2.481 0.572", "H -1.509 -3.107 0.481", "H -0.780 -2.984 1.837"], "intermediate 2": ["O 0.561 -1.388 -0.882", "Si -0.747 -1.180 0.165", "O -1.804 0.053 -0.205", "N -0.937 -2.108 1.608", "Si -1.813 -3.593 1.757", "N 0.495 0.082 1.128", "Si 2.180 -0.500 1.387", "F -1.695 -2.301 -0.716", "F 0.896 2.531 -0.260", "N 0.794 1.046 -2.453", "O 3.120 3.233 0.932", "O -2.044 0.824 -2.831", "O -1.558 2.664 0.562", "H 0.430 -2.094 -1.532", "H -1.696 0.967 0.156", "H 1.450 1.259 -3.209", "H -1.684 -4.023 3.176", "H -3.261 -3.463 1.454", "H -1.271 -4.680 0.902", "H 0.574 0.972 0.595", "H 2.169 -1.958 1.609", "H 2.977 -0.124 0.206", "H 2.703 0.182 2.593", "H 0.065 0.359 2.018", "H 0.971 0.104 -2.065", "H 0.888 1.736 -1.658", "H -0.186 1.056 -2.801", "H -0.529 -1.775 2.478", "H 2.287 2.962 0.463", "H 3.809 2.665 0.558", "H -2.342 0.096 -3.397", "H -2.064 0.462 -1.912", "H -2.111 3.177 -0.047", "H -0.628 2.757 0.219"], "saddle 3": ["O -2.327 -1.082 1.045", "Si -0.690 -1.260 0.994", "O 0.186 -0.052 1.711", "N 0.061 -2.357 -0.093", "Si 0.657 -3.936 0.294", "N -0.752 0.165 -0.843", "Si -1.888 -0.169 -2.149", "F -0.568 -2.337 2.280", "F -0.616 2.336 1.144", "N 1.251 3.209 -0.493", "O 2.223 0.701 -1.388", "O -3.114 1.552 1.167", "O 2.845 -0.259 1.086", "H -2.681 -0.159 1.039", "H -0.070 0.893 1.512", "H 0.220 -2.076 -1.056", "H 1.234 -4.489 -0.960", "H 1.727 -3.924 1.325", "H -0.405 -4.863 0.761", "H 0.223 0.217 -1.169", "H -3.261 0.034 -1.643", "H -1.697 -1.571 -2.585", "H -1.659 0.727 -3.312", "H -0.932 1.079 -0.410", "H 1.972 3.752 -0.008", "H 0.486 2.925 0.188", "H 1.678 2.345 -0.901", "H 0.855 3.784 -1.244", "H 2.568 0.327 -0.537", "H 2.940 0.605 -2.031", "H -2.208 1.958 1.219", "H -3.529 1.739 2.021", "H 3.362 0.354 1.629", "H 1.914 -0.169 1.408"], "the products' complex": ["O -0.105 -2.033 -0.384", "Si -1.131 -1.914 0.868", "O -0.438 -1.479 2.266", "N -2.429 -0.891 0.460", "Si -3.313 -0.704 -1.023", "N -0.305 2.168 -0.131", "Si -1.425 2.438 1.176", "F -1.718 -3.408 1.135", "F 2.332 -2.345 0.001", "N 2.793 -0.114 -1.398", "O 0.082 -0.111 -2.320", "O 2.096 -0.765 2.113", "O 2.265 1.666 0.779", "H 0.892 -2.223 -0.227", "H -0.418 1.313 -0.683", "H -2.849 -0.423 1.266", "H -3.152 0.654 -1.601", "H -2.803 -1.706 -1.988", "H -4.764 -0.926 -0.794", "H -0.223 2.947 -0.789", "H -1.143 1.477 2.266", "H -1.184 3.821 1.656", "H -2.859 2.313 0.802", "H 0.512 -1.147 2.256", "H 1.923 -0.018 -1.957", "H 3.618 -0.061 -2.001", "H 2.746 -1.040 -0.897", "H 2.809 0.641 -0.686", "H -0.069 -0.856 -1.691", "H -0.243 -0.426 -3.176", "H 2.177 0.136 1.722", "H 2.308 -1.379 1.363", "H 2.678 2.469 1.128", "H 1.342 1.927 0.489"], "saddle 4": ["O 1.142 1.107 -2.084", "Si 0.825 0.876 -0.483", "O 1.848 -0.338 -0.067", "N -0.894 0.245 -0.607", "Si -2.019 1.150 -1.708", "N 0.943 2.440 0.159", "Si 0.797 3.050 1.777", "F 0.286 0.534 1.813", "F -0.708 -2.152 -1.659", "N 0.716 -3.359 0.193", "O -2.316 0.529 2.129", "O 0.942 -1.239 -3.454", "O 0.243 -1.964 2.603", "H 1.122 0.300 -2.660", "H 1.799 -0.591 0.867", "H -0.845 -0.762 -0.973", "H -1.778 2.593 -1.523", "H -3.384 0.774 -1.290", "H -1.737 0.710 -3.086", "H 1.176 3.146 -0.539", "H -0.566 2.987 2.354", "H 1.106 4.503 1.626", "H 1.789 2.521 2.743", "H 0.138 -2.899 -0.572", "H 0.453 -4.344 0.288", "H 0.562 -2.865 1.105", "H 0.480 -1.146 -4.300", "H 1.710 -3.307 -0.053", "H -1.333 0.622 2.186", "H -2.645 1.439 2.079", "H -1.328 0.183 0.327", "H 0.282 -1.663 -2.837", "H 0.267 -0.998 2.372", "H 0.930 -2.083 3.276"], "intermediate 3": ["O 0.192 1.127 -0.325", "Si 0.130 -0.188 -1.344", "O 0.407 0.155 -2.956", "N 2.131 -0.370 -1.196", "Si 3.068 1.160 -1.291", "N -0.067 -1.788 -0.728", "Si -1.535 -2.697 -0.632", "F -1.595 -0.065 -1.576", "F 0.776 0.607 2.099", "N -1.703 -0.112 2.586", "O -1.565 3.178 -0.097", "O -3.191 0.974 0.430", "O 2.494 -1.267 1.570", "H 0.465 0.951 0.627", "H -0.401 0.318 -3.464", "H 2.349 -0.808 -0.278", "H 4.437 0.820 -1.747", "H 2.439 2.087 -2.249", "H 3.120 1.733 0.068", "H 0.760 -2.296 -0.421", "H -2.193 -2.896 -1.949", "H -2.541 -2.102 0.284", "H -1.173 -4.037 -0.096", "H -2.031 0.249 3.488", "H -2.295 0.282 1.815", "H -1.792 -1.133 2.590", "H -2.781 1.866 0.358", "H -0.686 0.161 2.432", "H -1.245 3.721 0.639", "H -0.878 2.471 -0.214", "H 2.448 -1.038 -1.907", "H -2.755 0.489 -0.299", "H 3.351 -1.005 1.937", "H 1.861 -0.548 1.847"], "saddle 5": ["O 1.283 1.384 -1.520", "Si 0.373 1.210 -0.172", "O 1.294 0.277 0.826", "N -0.085 2.780 0.268", "Si -1.026 3.354 1.614", "N -1.068 0.257 -0.778", "Si -2.237 1.132 -1.857", "F -1.011 0.838 1.795", "F -0.312 -1.931 -1.992", "N 0.356 -3.042 0.333", "O 2.981 -1.762 0.119", "O 2.099 -1.014 -2.466", "O -1.201 -1.708 2.321", "H 1.650 0.551 -1.924", "H 0.841 0.115 1.672", "H 0.307 3.514 -0.323", "H -2.462 2.995 1.588", "H -0.988 4.838 1.425", "H -0.438 3.117 2.953", "H -1.569 -0.050 0.069", "H -3.085 0.093 -2.475", "H -1.445 1.860 -2.865", "H -3.027 2.040 -1.007", "H 0.039 -2.682 -0.608", "H 0.220 -4.055 0.392", "H -0.187 -2.571 1.092", "H 2.587 -1.341 -1.681", "H 1.360 -2.819 0.434", "H 2.518 -0.960 0.455", "H 3.853 -1.765 0.539", "H -0.749 -0.639 -1.281", "H 1.201 -1.432 -2.374", "H -1.155 -0.720 2.196", "H -0.918 -1.865 3.234"]}, "run_times": ["search by a learned potential (OrbMol-v2) plus a model of solvation (34 atoms): 689 s on 32 vCPUs (AMD EPYC).", "convergence of saddles, with the descents to their ends, by B3LYP-D4 in C-PCM water, in PySCF, 5 runs (34 atoms): 836 to 1,171 s each on 16 vCPUs (AMD EPYC, Intel Xeon).", "relaxation of the lowest candidates by B3LYP-D4 in C-PCM water, in PySCF, 5 runs (34 atoms): 273 to 813 s each on 16 vCPUs (AMD EPYC, Intel Xeon).", "vibrations by B3LYP-D4 in C-PCM water, in PySCF, 10 runs (34 atoms): 792 to 1,405 s each on 32 vCPUs (AMD EPYC, Intel Xeon).", "def2-TZVPD single points in PySCF, in four functionals in SMD water, and in ωB97M-V also in C-PCM and a vacuum, 10 runs (34 atoms): 713 to 1,015 s each on 8 vCPUs (AMD EPYC, Intel Xeon).", "search by a learned potential (OrbMol-v2) plus a model of solvation, 3 runs (12 to 17 atoms): 90 to 483 s each on 16 vCPUs (AMD EPYC, Intel Xeon).", "relaxation of the lowest candidates by B3LYP-D4 in C-PCM water, in PySCF (17 atoms): 159 s on 8 vCPUs (Intel Xeon).", "vibrations by B3LYP-D4 in C-PCM water, in PySCF, 2 runs (17 atoms): 153 to 161 s each on 16 vCPUs (AMD EPYC).", "relaxation of the lowest candidates by B3LYP-D4 in C-PCM water, in PySCF, 4 runs (2 to 17 atoms): 12 to 185 s each on 4 vCPUs (AMD EPYC).", "search by a learned potential (OrbMol-v2) plus a model of solvation, 2 runs (2 to 7 atoms): 11 to 22 s each on 4 vCPUs (AMD EPYC).", "vibrations by B3LYP-D4 in C-PCM water, in PySCF, 3 runs (2 to 12 atoms): 7 to 370 s each on 4 vCPUs (AMD EPYC).", "def2-TZVPD single points in PySCF, in four functionals in SMD water, and in ωB97M-V also in C-PCM and a vacuum, 5 runs (2 to 17 atoms): 11 to 229 s each on 4 vCPUs (AMD EPYC)."]}